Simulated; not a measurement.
{"formula": "BP", "space_group": "F-43m", "property": "the gap in a hybrid made for molecules, with unscreened exchange at long range", "method": {"name": "a long-range corrected hybrid, starting from the crystal as relaxed in r²SCAN", "program": "dft", "settings": {"hybrid": "LC-wPBE"}, "run_in": "LC-ωPBE", "as_run": ["The DFT code calculated the crystal as relaxed in r²SCAN, with no atom moved, in LC-ωPBE, which has no exact exchange at short range and 100% at long range, on PBE."], "in_general": "CAM-B3LYP (Yanai et al., 2004) and LC-ωPBE (Vydrov and Scuseria, 2006) lack a crystal's screening. Spin–orbit coupling and zero-point motion are left out. Allowing for those, in our tests CAM-B3LYP's gaps were 1 to 3 eV too wide in semiconductors and main-group oxides, and LC-ωPBE's 4 to 5, reaching 5 and 7 with partly filled d shells. CAM-B3LYP was within about 1 eV in alkali halides and alkaline-earth fluorides. The DFT code gives the levels and the moments. Our own scripts find the band edges, taking levels between the k-mesh's points from a like hybrid of shorter range."}, "notes": ["The DFT code calculated the crystal as relaxed in r²SCAN, with no atom moved, in LC-ωPBE, which has no exact exchange at short range and 100% at long range, on PBE."], "structure": {"cell": {"a": 4.537}, "sites": [["B", "4a", 0, 0, 0], ["P", "4c", 0.25, 0.25, 0.25]], "relaxed_in": "r²SCAN", "starting_structure": "a measured one from the Crystallography Open Database"}, "values": {"band_gap_by_LC-ωPBE_in_eV": 6.53}, "notes_on_the_results": {"notes": ["Band gap (LC-ωPBE): 6.53 eV, indirect, from Γ to a point near k = (0.83, 0, 0). The least direct gap is 9.00 eV, at Γ. r²SCAN's own gap is 1.41 eV, and its least direct gap is 3.60 eV. Here k is in the reciprocal axes of the conventional cell."]}, "run_times": {"this_calculation": ["LC-ωPBE single point (2 atoms, 9×9×9 k-mesh): 4 s on 16 vCPUs (Intel Xeon).", "The DFT code, double-range-separated hybrid single point with band energies (2 atoms, 9×9×9 k-mesh, bands at 3 k-points): 8 s on 16 vCPUs (AMD EPYC).", "Together these used 3.2 vCPU-minutes."]}}